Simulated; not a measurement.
{"material": "amorphous In₄₁Sn₃₅Ga₂₄ oxide", "family": "amorphous oxide semiconductors", "design": {"base": "In", "second": "Ga", "second_percent": 24, "third": "Sn", "third_percent": 35, "fourth": null, "fourth_percent": 0}, "nominal_atomic_percent": {"Ga": 8.97, "In": 15.33, "O": 62.62, "Sn": 13.08}, "method": "One cell of this glass, which learned potentials quenched from the melt and DFT then relaxed. One cell's values scatter about the glass's. Springs kept the hot anions from pairing. So fast a quench leaves more disorder than a real glass has, and the composition may really crystallise or unmix. VASP then calculated the cells in r²SCAN+rVV10 at one k-point, without spin. A cell counts as relaxed if no force is over 0.15 eV/Å. A learned potential proposes how the ions follow a strain or a field, and directions in which it slides are pinned. That can leave one cell's modulus a fifth too high. The moduli are Voigt's averages, an upper bound. Neighbours are counted within 1.32 times the cation's usual distance to its three nearest anions, and their means are over the cations. The mean bond length averages each kind of bond's median. The formation energy is from the elements' crystals and molecules, whose runs had their own cutoff and k-meshes, with no correction. The electrons' responses are plain r²SCAN's. ε∞ is from our DFT code, by perturbation theory on a 3×3×3 mesh, with the cells as VASP had relaxed them. The ions' part of κ is VASP's, with Born charges from a finite field at one k-point. The spectrum is VASP's, of independent electrons on a 3×3×3 mesh, with the empty bands raised by HSE06's shift. Tauc's line is fitted where α is 30,000 to 200,000 per cm, and no gap is given where it ends well below the cells' lowest transitions. The index is at 633 nm, from our DFT code's ε∞, with that spectrum's dispersion.", "check_against_measurements": {"summary": "Against measurements on dense films and bulk glasses of oxides and oxynitrides, this method's mean error, and its root-mean-square error in a change, were: density 1% low and 5% (45 cases); Young's modulus 18% low and 21% (29 cases); index 1% high and 3% (34 cases); dielectric constant κ 3% low and 37% (76 cases); Tauc gap 13% low and 23% (31 cases, and 1 with no value). Over amorphous materials of all sorts, they were 1% high and 2% for 50 bond lengths, and 1% high and 13% for 53 coordination numbers. No formation energy or thermal conductivity was compared. Those cases had ε∞ from VASP's finite field at one k-point, so the index and κ with our DFT code's ε∞ haven't been compared with measurements.", "properties": {"density": {"bar": "met", "least_change_taken_as_resolved": "12%"}, "Young's modulus": {"bar": "missed, with an error in a change of 21% (23% among films), against a bar of 11% and 64% for predicting no change", "least_change_taken_as_resolved": "26%"}, "refractive index": {"bar": "missed, with an error in a change of 4.1% among films, against a bar of 3.5% and 19% for predicting no change", "least_change_taken_as_resolved": "7%"}, "dielectric constant κ": {"bar": "missed, with an error in a change of 37% (45% among films), against a bar of 15% and 90% for predicting no change", "least_change_taken_as_resolved": "57%"}, "mean bond length": {"bar": "missed, with an error in a change of 2.7% among films, against a bar of 2% and 22% for predicting no change", "least_change_taken_as_resolved": "4%"}, "mean coordination number": {"bar": "missed, with an error in a change of 13% (15% among films), against a bar of 10% and 69% for predicting no change", "least_change_taken_as_resolved": "17%"}}}, "atoms_in_the_cell": {"Ga": 9, "In": 15, "O": 62, "Sn": 13}, "density_g_per_cm3": 6.452, "youngs_modulus_gpa": 120.736, "mean_coordination": 5.595, "mean_bond_length_angstrom": 2.079, "formation_energy_ev_per_atom": -1.816, "static_dielectric_constant": 16.056, "refractive_index": 2.111, "bulk_modulus_gpa": 111.862, "shear_modulus_gpa": 45.729, "electronic_dielectric_constant": 4.236, "hse06_gap_between_levels_at_gamma_ev": 2.333, "failures": [], "structure_from_the_learned_potential": {"cubic_cell_side_angstrom": 10.846, "positions_angstrom": {"Ga": [[5.6, 1.45, 5.494], [4.761, 9.523, 7.85], [0.727, 2.523, 1.885], [2.474, 7.65, 7.768], [2.246, 2.845, 9.904], [3.907, 6.136, 3.021], [2.127, 10.16, 10.091], [6.149, 5.693, 10.813], [0.046, 6.188, 7.595]], "In": [[0.957, 5.022, 4.045], [8.73, 2.683, 4.174], [0.067, 3.143, 7.08], [2.657, 1.033, 7.25], [8.13, 1.271, 7.501], [0.607, 8.422, 3.845], [5.52, 10.471, 2.657], [3.225, 4.46, 7.05], [7.498, 7.986, 2.086], [10.456, 0.904, 9.982], [7.667, 9.783, 9.796], [7.128, 9.192, 5.289], [8.948, 4.695, 1.722], [4.165, 3.653, 1.259], [4.175, 8.052, 0.116]], "O": [[1.915, 5.917, 7.827], [2.277, 5.27, 2.377], [5.129, 5.013, 6.825], [8.187, 4.804, 3.924], [7.444, 6.072, 1.292], [5.264, 6.38, 4.214], [5.249, 9.194, 4.295], [5.795, 1.058, 1.184], [1.405, 8.262, 6.374], [4.621, 1.06, 3.953], [9.734, 2.197, 8.614], [9.028, 10.234, 8.258], [6.817, 1.177, 9.536], [8.121, 2.648, 2.203], [4.122, 7.746, 6.867], [9.661, 1.887, 5.919], [10.059, 1.023, 3.561], [3.766, 2.157, 10.686], [1.841, 7.449, 0.276], [5.636, 9.514, 9.623], [3.812, 10.307, 6.348], [6.728, 2.841, 4.96], [7.334, 5.873, 6.195], [10.524, 6.616, 3.793], [9.937, 9.599, 5.327], [4.55, 6.175, 1.232], [8.709, 3.56, 10.731], [6.511, 8.563, 7.277], [10.558, 3.724, 2.912], [2.696, 7.517, 3.787], [7.991, 7.727, 4.135], [1.696, 1.02, 9.461], [6.015, 3.836, 0.27], [10.45, 6.027, 0.699], [10.325, 4.734, 8.513], [4.641, 3.951, 3.325], [2.013, 3.049, 7.991], [7.503, 3.231, 7.493], [8.605, 0.426, 0.302], [6.877, 0.287, 6.109], [9.628, 7.282, 6.722], [0.712, 0.039, 7.14], [3.514, 10.133, 0.435], [3.033, 8.926, 8.962], [2.608, 4.415, 5.062], [3.034, 4.576, 10.362], [0.356, 9.791, 10.273], [0.145, 0.968, 1.172], [1.597, 1.934, 5.415], [10.59, 4.911, 5.882], [7.714, 10.106, 2.894], [7.341, 5.774, 9.152], [0.084, 7.723, 8.806], [8.624, 8.423, 0.177], [0.87, 3.448, 0.249], [1.754, 10.076, 4.288], [5.701, 8.784, 1.431], [4.138, 2.414, 6.164], [2.465, 2.481, 2.457], [4.298, 0.508, 8.422], [5.095, 6.719, 9.537], [10.452, 8.958, 2.054]], "Sn": [[6.134, 4.756, 4.878], [10.499, 9.098, 7.269], [1.553, 5.456, 0.504], [6.06, 6.596, 7.697], [3.412, 8.844, 5.098], [3.279, 2.62, 4.255], [8.476, 4.157, 8.87], [7.309, 2.198, 0.452], [4.888, 0.553, 10.29], [8.992, 6.267, 5.103], [10.625, 7.993, 0.09], [9.468, 10.725, 2.055], [0.268, 0.433, 5.161]]}}, "structure_relaxed_by_dft": {"cubic_cell_side_angstrom": 10.793, "positions_angstrom": {"Ga": [[5.43, 1.323, 5.55], [5.09, 9.619, 7.514], [0.636, 2.327, 1.89], [2.468, 7.711, 7.543], [2.152, 2.814, 9.822], [3.862, 6.002, 2.972], [2.079, 10.148, 10.009], [6.12, 5.685, 10.663], [0.096, 6.233, 7.486]], "In": [[0.838, 4.843, 3.998], [8.606, 2.347, 4.014], [0.042, 3.117, 6.976], [2.601, 1.015, 7.236], [7.948, 1.302, 7.608], [0.86, 8.18, 3.937], [5.866, 10.71, 2.622], [3.218, 4.469, 7.016], [6.525, 7.514, 2.484], [10.265, 0.78, 9.854], [7.523, 9.62, 10.225], [7.492, 9.371, 5.177], [8.834, 4.753, 1.763], [4.181, 3.273, 1.249], [4.005, 7.979, 10.619]], "O": [[2.008, 5.952, 7.83], [2.203, 5.283, 2.406], [5.027, 5.2, 6.567], [8.133, 4.786, 3.879], [7.392, 6.147, 1.17], [5.46, 6.299, 3.934], [5.512, 9.135, 3.993], [5.59, 1.317, 1.153], [0.978, 7.924, 6.43], [4.604, 1.124, 3.855], [9.663, 2.2, 8.53], [8.875, 10.204, 8.512], [6.719, 1.14, 9.539], [7.813, 2.833, 2.212], [4.028, 8.055, 6.613], [9.519, 1.809, 5.857], [10.319, 0.93, 3.43], [3.661, 2.016, 10.487], [1.88, 7.291, 0.253], [5.629, 9.38, 9.397], [4.095, 10.561, 6.031], [6.686, 2.685, 4.997], [7.374, 5.643, 6.161], [10.484, 6.543, 3.762], [9.606, 9.652, 5.56], [4.698, 6.608, 1.312], [8.673, 3.612, 10.693], [6.563, 8.426, 6.993], [10.413, 3.582, 2.864], [2.899, 7.507, 3.786], [7.995, 7.745, 4.008], [1.59, 1.011, 9.316], [5.907, 3.866, 0.194], [10.392, 5.962, 0.779], [10.387, 4.72, 8.438], [4.562, 3.977, 3.268], [1.982, 3.07, 7.936], [7.291, 3.258, 7.695], [8.446, 0.532, 0.491], [6.676, 0.197, 6.368], [9.335, 7.216, 6.779], [0.714, 10.65, 7.134], [3.514, 10.019, 0.386], [2.867, 8.833, 8.915], [2.541, 4.406, 5.023], [3.078, 4.481, 10.461], [0.346, 9.67, 10.143], [0.147, 0.818, 1.029], [1.535, 1.882, 5.454], [10.52, 4.902, 5.848], [7.876, 10.714, 3.357], [7.42, 5.86, 9.104], [10.594, 7.562, 8.911], [8.887, 8.732, 0.683], [0.819, 3.362, 0.264], [1.797, 9.928, 4.504], [6.186, 9.177, 1.21], [4.082, 2.489, 6.155], [2.405, 2.413, 2.461], [4.261, 0.418, 8.299], [5.04, 6.589, 9.336], [0.121, 8.932, 2.153]], "Sn": [[6.182, 4.627, 4.805], [10.219, 8.999, 7.457], [1.508, 5.323, 0.524], [6.199, 6.527, 7.585], [3.685, 9.028, 4.832], [3.215, 2.618, 4.261], [8.536, 4.215, 8.825], [7.254, 2.272, 0.404], [4.856, 0.46, 10.18], [8.932, 6.272, 5.049], [10.679, 7.92, 0.214], [9.525, 10.404, 2.015], [0.199, 0.348, 5.218]]}}, "run_times": ["r²SCAN response to a field in our DFT code, 4 runs (99 atoms): 26 to 31 s each on one H100."]}